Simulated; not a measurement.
{"formula": "ZnRuSbO6", "space_group": "P4_2nm", "property": "Mössbauer parameters", "of": {"nucleus": "121Sb"}, "method": {"name": "r²SCAN", "program": "dft", "known_error": "In our tests its isomer shifts missed 16 measured ones by 0.5 mm/s on average, and its quadrupole couplings missed 83 measured ones of various elements, three of them Sb's, by 10% in the median."}, "notes": ["The parameters are for atoms at rest. Velocities are for the γ ray of 37.13 keV. The coupling is eQVzz, for the ground level's tabulated quadrupole moment Q of −543 mb (Stone, IAEA, INDC(NDS)-0833, 2021).", "The hyperfine field rests on the calculated magnetic order, leaves out its orbital and dipolar parts, and isn't given as a value. At Sb in Pd₂MnSb it was 15% too large (Phys. Rev. C 13, OSTI 7362589).", "The isomer shift is against InSb, from the density at the nucleus by a straight line that is fitted to the measured shifts of 16 sites. In our tests that line put InSb itself at +0.47 mm/s, and not at zero. How well it ranks similar crystals hasn't been tested.", "Spin–orbit coupling is left out, which can move the gradients at and beside Sb. In our tests it moved some heavy elements' by next to nothing, and Bi's in Bi₂Se₃ by over half.", "The gradients are those of the magnetic state, whose order, uneven filling of the orbitals or slight distortion can give a site a gradient or an asymmetry that the structure's symmetry forbids.", "The remaining notes are on the crystal's structure and ground state.", "The magnetic orders were compared without spin–orbit coupling, which is strong on Ru, and can change which is lowest.", "r²SCAN can choose the wrong magnetic order, or give one to a crystal that really has none."], "caution": "The crystal's structure or ground state is in some doubt; see the notes after the results.", "structure": {"cell": {"a": 4.646, "c": 9.203}, "sites": [["Zn", "2a", 0, 0, 0], ["Ru", "2a", 0, 0, 0.3325], ["Sb", "2a", 0, 0, 0.6696], ["O", "4c", 0.1876, 0.1876, 0.4984], ["O", "4c", 0.1974, 0.1974, 0.176], ["O", "4c", 0.202, 0.202, 0.829]], "relaxed_in": "r²SCAN", "starting_structure": "a calculated one from the Alexandria database"}, "values": {"sites": {"Sb": {"isomer_shift_mm_per_s": 7.73, "quadrupole_coupling_mm_per_s": 1.52, "Vzz_1e21_V_per_m2": -3.46, "asymmetry": 0.08, "Vzz_axis": "along c", "contact_hyperfine_field_T": null}}}, "ground_state": {"method": "r²SCAN", "program": "dft", "energy_above_hull_meV_per_atom": 37, "magnetic_order": "antiferromagnetic"}, "notes_on_the_results": {"notes": ["At Sb the calculation gives a contact hyperfine field of size 21.0 T.", "By Löwdin's projections, Sb's valence shell holds 1.00 s and 1.74 p electrons, of which the p orbital along the axis of Vzz holds 0.58 electrons, and the two across it 0.58 each on average. These counts move charge from anions to cations, so they compare only between sites with like neighbours, and to about 0.03 electron. In our tests an imbalance of under 0.2 electron followed the gradient poorly. In a few test crystals an s electron was worth about −19 mm/s of shift, and a p electron +1.", "The remaining notes are on the crystal's structure and ground state.", "Without a U, the gap in r²SCAN of a compound with moments on an open d shell can be several times too narrow."]}, "run_times": {"this_property": ["r²SCAN single point with electric field gradients (36 atoms, 256 k-points, spin-polarised): 1.9 min on 16 vCPUs (AMD EPYC).", "r²SCAN single point (36 atoms, 256 k-points, spin-polarised): 3.0 min on 16 vCPUs (AMD EPYC).", "Together these used 78 vCPU-minutes."]}}